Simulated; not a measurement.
{"material": "Pnma Co₂Si(100) on Pm-3m KHgF₃(100)", "family": "metals on semiconductors and insulators", "design": {"substrate": "KHgF3", "film": "Co2Si", "fit": 1}, "method": "One abrupt interface between two stoichiometric slabs in vacuum, at 0 K, with the film strained to the substrate. Indices are on the axes of each space group's standard setting. Each crystal was relaxed beforehand in r²SCAN+rVV10 in VASP. The learned potential PET-MAD ranked its faces and endings, and with D3 chose the arrangement, and but for magnetic metals and some other magnets set the film's thinning and inner displacements and each slab's far face, which DFT holds as they are. r²SCAN+rVV10 in our DFT code (PAW, 480 eV, dipole correction) relaxed up to 6 Å on each side of the interface, and the same atoms of each slab alone, for up to three pairs of endings. The values are those of the pair with the highest work of separation less the cost of its two cuts, which is the potential's less what the bare slabs gain in DFT. Band edges are those of the unstrained bulk crystals in HSE06, plus any spin–orbit shift from r²SCAN in VASP, lined up by the atoms' potentials in each slab's middle, and followed to the interface along any field there.", "check_against_measurements": {"summary": "The barriers were compared with published measurements on 249 pairs, whatever face was measured and with a pair's two barriers related by its measured gap, and were 0.45 eV off for electrons and 0.53 for holes (root mean square), with the largest misses on wide gaps. Their differences between two substrates under one metal beat predicting none, though for electrons only narrowly without the gaps of over 5 eV, but those between two metals on one substrate didn't: they were 0.44 eV off against 0.38, though 70% of those measured at 0.2 eV or more had the right sign. The works were compared with those of 62 pairs, mostly from liquid drops on ceramics or glass and then raised by 28% (the median by which the solid metals' calculated surface energies exceed their liquids' measured surface tensions), and were 0.76 J/m² too high on average, most of all on nitrides, SiC and diamond, and their differences were worse than predicting none (1.04 against 0.54 J/m²). The dipole is unchecked. Where two metals' barriers were calculated to differ by 0.65 eV or more, the measured difference was typically a third of that, so a ranking of metals is the calculation's, and may not hold in real contacts. The 25 electron barriers that were calculated at 0.6 eV or less, with 1.5 eV or more for holes, were 0.5 eV too low on average. About a fifth of the library was added after this comparison: most of its magnets, ordered alloys and semimetals, every crystal of over 24 atoms, and those with Pr, Nd or a noble gas. Eleven electron barriers with those metals, seven of them Cr's, were then 0.77 eV off, or 0.43 without Cr on BN, which was 2.2 eV too low. Three more were stopped unfinished.", "properties": {"electron barrier": {"bar": "missed, with an error in a change of substrate of 0.63 eV, against a bar of 0.40 and 1.31 for predicting no change", "least_change_taken_as_resolved": "0.65 eV"}, "hole barrier": {"bar": "missed, with an error in a change of substrate of 0.80 eV, against a bar of 0.40 and 1.71 for predicting no change", "least_change_taken_as_resolved": "0.8 eV"}}, "failed": {"a barrier's change between two metals on one substrate": "an error of 0.44 eV, against a bar of 0.40 and 0.38 for predicting no change", "work of separation": "an error in a change of 1.04 J/m², against a bar of 0.45 and 0.54 for predicting no change"}}, "known_limit": "Against measurements of liquid metals on crystals with a gap, this method's works of separation did worse than predicting no change. They are those of ideal, clean faces, and can be many times the measured ones, above all on diamond, SiC and nitrides.", "warnings": ["Co₂Si is taken to have no magnetic order, and so has no spin here, whether or not r²SCAN would give it a moment.", "Nothing tests how far the two crystals would react in time, or whether this interface could be grown. Other faces, endings or oxygen contents can give very different values."], "caution": "Some of these results are doubtful; see the notes after them.", "substrate": {"formula": "KHgF3", "space_group": "Pm-3m", "lattice_lengths_A": [4.51, 4.51, 4.51], "face": "(100)", "cells_in_the_ending": 1, "outer_planes_before_relaxing": "HgF₂, KF at 2.3 Å", "on_the_relaxed_bare_face": "each element's outermost atom lies at a depth of 0.0 Å for F, 0.3 Å for Hg and 2.3 Å for K", "hse06_gap_eV": 2.17, "r2scan_rvv10_gap_without_spin_orbit_coupling_eV": 1.03, "spin_orbit_coupling_included": true, "bare_ionisation_energy_eV": 6.78, "bare_electron_affinity_eV": 4.61}, "film": {"formula": "Co2Si", "space_group": "Pnma", "lattice_lengths_A": [4.798, 3.659, 6.982], "face": "(100)", "cells_in_the_ending": 1, "outer_planes_before_relaxing": "Co, Co at 0.4 Å, CoSi at 1.1 Å, CoSi at 1.7 Å", "on_the_relaxed_bare_face": "each element's outermost atom lies at a depth of 0.0 Å for Co and 0.8 Å for Si", "note": "The lattice lengths are the unstrained crystal's, and the bare levels the strained film's.", "bare_work_function_eV": 4.05}, "fit": "4 cells of Co₂Si(100) on 5 of KHgF₃(100), with [02-1] along [012], in 101.7 Å² and 245 atoms; the film is strained by +2.1% and −2.6% in the plane and +0.5% along its normal", "values": {"electron_barrier_eV": 0.15, "hole_barrier_eV": 2.01, "work_of_separation_J_per_m2": 2.83, "shortest_distance_across_A": 1.81, "interface_dipole_eV": -0.72}, "standard_errors": {"work_of_separation_J_per_m2": 0.14, "electron_barrier_eV": 0.2, "hole_barrier_eV": 0.2, "interface_dipole_eV": 0.29, "shortest_distance_across_A": 0.06}, "definitions": {"electron_barrier_eV": "The substrate's conduction edge less the Fermi level.", "hole_barrier_eV": "The Fermi level less the substrate's valence edge.", "work_of_separation_J_per_m2": "The energy to part the interface into two relaxed slabs, with the film still strained.", "shortest_distance_across_A": "The shortest distance between an atom of the substrate and one of the film.", "interface_dipole_eV": "How far joining raises the film's levels against the substrate's, from where a common vacuum level puts them.", "standard_errors": "Rough allowances for tied endings, a field in a slab, charge in r²SCAN's bands or a semimetal's gap on the k-mesh. They aren't statistical, and leave out the method's own error."}, "search": ["the learned potential PET-MAD, with D3's dispersion, relaxed 48 placings of 6 pairs of endings, and has a work of separation of 2.80 J/m² for this one", "KHgF₃ ends, before relaxing and in one cell of its face, in HgF₂, KF at 2.3 Å", "Co₂Si ends, before relaxing and in one cell of its face, in Co, Co at 0.4 Å, CoSi at 1.1 Å, CoSi at 1.7 Å"], "other_endings": ["in the same DFT with Co₂Si ending in Co, CoSi at 0.7 Å, CoSi at 1.3 Å, Co at 2.0 Å, which ranks 0.14 J/m² behind: electron barrier 0.10 eV, hole barrier 2.06 eV, dipole −0.29 eV and work of separation 2.55 J/m², with a bare work function of 4.42 eV for Co₂Si and Si–F nearest across (its joined cell's furthest atom, of F, moved 2.49 Å; less sure, for charge in r²SCAN's own bands, a rearranged joined cell, a rearranged bare slab, the start of a reaction or of mixing and a slab that may have changed form)", "in the same DFT with Co₂Si ending in CoSi, CoSi at 0.7 Å, Co at 1.4 Å, Co at 1.8 Å, which ranks 0.41 J/m² behind: electron barrier 0.08 eV, hole barrier 2.09 eV, dipole +0.06 eV and work of separation 2.42 J/m², with a bare work function of 4.75 eV for Co₂Si and Si–F nearest across (its joined cell's furthest atom, of F, moved 2.22 Å; less sure, for charge in r²SCAN's own bands, a rearranged joined cell, a rearranged bare slab, the start of a reaction or of mixing and a slab that may have changed form)", "another pair of endings ties with the first, in this ranking or in the potential's alone, so its values could have come first"], "bonding": "shortest distance across 1.81 Å (Co–F, the film's atom first); contacts within 1.17 times their covalent radii and 0.7 Å of both atoms' shortest: Co–F 7.9 per nm² at 1.81–1.97 Å, Co–Hg 5.9 per nm² at 2.52–2.62 Å, Si–Hg 1.0 per nm² at 2.74 Å", "structure": {"cell_A": [[4.51, 9.02, 0.0], [-9.02, 4.51, 0.0], [0.0, 0.0, 46.08]], "symbols": "K F Hg F F K F Hg F F K F Hg F F K F Hg F F K F Hg F F K F Hg F F K F Hg F F K F Hg F F K F Hg F F K F Hg F F K F Hg F F K F Hg F F K F Hg F F K F Hg F F K F Hg F F K F Hg F F K F Hg F F K F Hg F F K F Hg F F K F Hg F F K F Hg F F K F Hg F F K F Hg F F K F Hg F F K F Hg F F Co Si Si Co Co Co Co Si Si Co Co Co Co Si Si Co Co Co Co Si Si Co Co Co Co Si Si Co Co Co Co Si Si Co Co Co Co Si Si Co Co Co Co Si Si Co Co Co Co Si Si Co Co Co Co Si Si Co Co Co Co Si Si Co Co Co Co Si Si Co Co Co Co Si Si Co Co Co Co Si Si Co Co Co Co Si Si Co Co Co Co Si Si Co Co Co Co Si Si Co Co Co Co Si Si Co Co Co Co Si Si Co Co Co Co Si Si Co Co Co", "substrate_atoms": 125, "positions_from_the_learned_potential_A": [[-4.63, 4.2, 7.17], [-2.38, 7.48, 6.81], [-2.45, 6.67, 8.88], [-4.7, 6.42, 8.57], [-2.76, 4.45, 9.41], [-4.79, 4.52, 11.21], [-1.78, 6.75, 11.06], [-2.26, 6.77, 13.28], [-4.51, 6.77, 13.28], [-2.26, 4.51, 13.28], [-4.51, 4.51, 15.54], [-2.26, 6.77, 15.54], [-2.26, 6.77, 17.79], [-4.51, 6.77, 17.79], [-2.26, 4.51, 17.79], [-4.51, 4.51, 20.05], [-2.26, 6.77, 20.05], [-2.26, 6.77, 22.3], [-4.51, 6.77, 22.3], [-2.26, 4.51, 22.3], [-4.56, 4.53, 23.9], [-2.76, 6.78, 24.55], [-2.04, 6.32, 26.63], [-4.5, 5.25, 26.29], [-0.03, 4.15, 26.72], [-4.63, 8.71, 7.17], [-2.38, 11.99, 6.81], [-2.45, 11.18, 8.88], [-4.7, 10.93, 8.57], [-2.76, 8.96, 9.41], [-4.79, 9.03, 11.21], [-1.78, 11.26, 11.06], [-2.26, 11.28, 13.28], [-4.51, 11.28, 13.28], [-2.26, 9.02, 13.28], [-4.51, 9.02, 15.54], [-2.26, 11.28, 15.54], [-2.26, 11.28, 17.79], [-4.51, 11.28, 17.79], [-2.26, 9.02, 17.79], [-4.51, 9.02, 20.05], [-2.26, 11.28, 20.05], [-2.26, 11.28, 22.3], [-4.51, 11.28, 22.3], [-2.26, 9.02, 22.3], [-4.48, 8.93, 24.06], [-1.73, 11.21, 24.58], [-6.0, 3.03, 26.64], [-4.03, 11.58, 26.78], [-1.92, 8.88, 26.71], [-4.63, 13.22, 7.17], [-6.89, 7.48, 6.81], [-6.96, 6.67, 8.88], [-0.19, 1.91, 8.57], [-7.27, 4.45, 9.41], [4.23, 9.03, 11.21], [-6.29, 6.75, 11.06], [-6.77, 6.77, 13.28], [-0.0, 2.26, 13.28], [-6.77, 4.51, 13.28], [0.0, 0.0, 15.54], [-6.77, 6.77, 15.54], [-6.77, 6.77, 17.79], [-0.0, 2.26, 17.79], [-6.77, 4.51, 17.79], [0.0, 0.0, 20.05], [-6.77, 6.77, 20.05], [-6.77, 6.77, 22.3], [-0.0, 2.26, 22.3], [-6.77, 4.51, 22.3], [4.25, 8.57, 24.71], [-6.81, 7.52, 24.58], [-6.79, 6.74, 26.64], [-0.37, 1.4, 26.71], [-6.93, 4.79, 25.41], [-0.12, 4.2, 7.17], [2.13, 7.48, 6.81], [2.06, 6.67, 8.88], [-0.19, 6.42, 8.57], [1.76, 4.45, 9.41], [-0.28, 4.52, 11.21], [2.73, 6.75, 11.06], [2.26, 6.77, 13.28], [-0.0, 6.77, 13.28], [2.26, 4.51, 13.28], [-0.0, 4.51, 15.54], [2.26, 6.77, 15.54], [2.26, 6.77, 17.79], [-0.0, 6.77, 17.79], [2.26, 4.51, 17.79], [-0.0, 4.51, 20.05], [2.26, 6.77, 20.05], [2.26, 6.77, 22.3], [-0.0, 6.77, 22.3], [2.26, 4.51, 22.3], [0.06, 4.45, 23.98], [2.67, 6.22, 24.54], [1.87, 5.81, 26.57], [-0.06, 6.58, 25.48], [-4.74, 8.7, 26.49], [-0.12, 8.71, 7.17], [-2.38, 2.97, 6.81], [-2.45, 2.16, 8.88], [-0.19, 10.93, 8.57], [1.76, 8.96, 9.41], [-0.28, 9.03, 11.21], [-1.78, 2.24, 11.06], [-2.26, 2.26, 13.28], [-0.0, 11.28, 13.28], [2.26, 9.02, 13.28], [-0.0, 9.02, 15.54], [-2.26, 2.26, 15.54], [-2.26, 2.26, 17.79], [-0.0, 11.28, 17.79], [2.26, 9.02, 17.79], [-0.0, 9.02, 20.05], [-2.26, 2.26, 20.05], [-2.26, 2.26, 22.3], [-0.0, 11.28, 22.3], [2.26, 9.02, 22.3], [-0.32, 8.91, 24.42], [-2.19, 3.01, 24.56], [-2.26, 3.19, 26.71], [0.54, 10.31, 26.32], [2.27, 8.35, 26.41], [-1.37, 2.79, 39.27], [0.77, 3.51, 39.17], [-4.2, 7.48, 38.67], [-6.47, 6.73, 38.56], [0.31, 1.47, 38.04], [-5.61, 8.89, 37.66], [1.14, 3.63, 36.94], [-1.12, 2.88, 36.92], [-6.16, 6.83, 36.33], [-3.93, 7.57, 36.27], [0.62, 1.58, 35.62], [-5.95, 8.78, 35.22], [-1.4, 2.78, 34.62], [0.83, 3.53, 34.47], [-4.24, 7.47, 33.99], [-6.47, 6.74, 33.86], [0.24, 1.44, 33.24], [-5.57, 8.91, 32.85], [1.13, 3.62, 32.19], [-1.08, 2.89, 32.14], [-6.16, 6.82, 31.59], [-3.93, 7.58, 31.49], [0.68, 1.56, 30.81], [-5.97, 8.77, 30.45], [-1.32, 2.79, 29.91], [0.84, 3.51, 29.56], [-4.21, 7.47, 29.23], [-6.43, 6.7, 29.14], [0.15, 1.46, 28.45], [-5.57, 8.84, 28.08], [-4.75, 12.94, 39.27], [-7.13, 4.63, 39.17], [-3.07, 4.1, 38.67], [-5.34, 3.35, 38.56], [-3.07, 11.62, 38.04], [-4.48, 5.51, 37.66], [-6.75, 4.75, 36.94], [-4.5, 13.02, 36.92], [-5.03, 3.45, 36.33], [-2.8, 4.19, 36.27], [-2.76, 11.72, 35.62], [-4.83, 5.4, 35.22], [-4.78, 12.93, 34.62], [-7.06, 4.65, 34.47], [-3.11, 4.09, 33.99], [-5.34, 3.35, 33.86], [-3.16, 11.59, 33.23], [-4.44, 5.52, 32.84], [-6.76, 4.75, 32.22], [-4.47, 13.04, 32.07], [-5.04, 3.46, 31.59], [-2.79, 4.18, 31.47], [-2.75, 11.75, 30.8], [-4.81, 5.4, 30.43], [4.17, 8.45, 29.8], [-7.22, 4.62, 29.42], [-3.12, 3.95, 29.17], [-5.39, 3.4, 29.15], [-3.32, 11.58, 28.45], [-4.25, 5.55, 28.08], [-3.62, 9.56, 39.27], [-1.49, 10.27, 39.17], [2.56, 9.74, 38.67], [0.29, 8.98, 38.56], [-1.94, 8.24, 38.04], [-3.35, 2.13, 37.66], [-1.12, 10.39, 36.94], [-3.37, 9.64, 36.92], [0.61, 9.09, 36.33], [2.83, 9.83, 36.27], [-1.64, 8.34, 35.62], [-3.7, 2.02, 35.22], [-3.65, 9.55, 34.62], [-1.43, 10.29, 34.47], [2.52, 9.72, 33.99], [0.3, 8.99, 33.86], [-2.03, 8.21, 33.23], [-3.32, 2.15, 32.85], [-1.13, 10.39, 32.19], [-3.33, 9.66, 32.08], [0.6, 9.09, 31.61], [2.83, 9.84, 31.49], [-1.63, 8.32, 30.81], [-3.71, 2.04, 30.43], [-3.66, 9.57, 29.82], [-1.48, 10.3, 29.51], [2.42, 9.83, 29.23], [0.28, 8.91, 29.3], [-2.03, 8.29, 28.42], [0.56, 10.86, 28.05], [-2.49, 6.17, 39.27], [-0.36, 6.89, 39.17], [-5.33, 10.87, 38.67], [1.42, 5.6, 38.56], [-0.81, 4.86, 38.04], [2.28, 7.77, 37.66], [0.01, 7.01, 36.94], [-2.24, 6.26, 36.92], [1.74, 5.71, 36.33], [-5.06, 10.96, 36.27], [-0.51, 4.96, 35.62], [1.94, 7.65, 35.22], [-2.52, 6.16, 34.62], [-0.3, 6.91, 34.47], [-5.37, 10.85, 33.99], [1.43, 5.61, 33.86], [-0.89, 4.84, 33.23], [2.33, 7.78, 32.86], [0.01, 7.01, 32.22], [-2.21, 6.27, 32.06], [1.71, 5.7, 31.59], [-5.07, 10.95, 31.49], [-0.48, 5.0, 30.79], [1.94, 7.64, 30.48], [-2.51, 6.11, 29.81], [-0.43, 6.83, 29.32], [-5.44, 10.84, 29.22], [1.43, 5.62, 29.13], [-0.88, 4.72, 28.37], [2.28, 7.92, 28.14]], "relaxed_positions_A": [[-4.63, 4.2, 7.17], [-2.38, 7.48, 6.81], [-2.45, 6.67, 8.88], [-4.7, 6.42, 8.57], [-2.76, 4.45, 9.41], [-4.79, 4.52, 11.21], [-1.78, 6.75, 11.06], [-2.26, 6.77, 13.28], [-4.51, 6.77, 13.28], [-2.26, 4.51, 13.28], [-4.51, 4.51, 15.54], [-2.26, 6.77, 15.54], [-2.26, 6.77, 17.79], [-4.51, 6.77, 17.79], [-2.26, 4.51, 17.79], [-4.51, 4.51, 20.05], [-2.26, 6.77, 20.05], [-2.26, 6.77, 22.3], [-4.51, 6.77, 22.3], [-2.26, 4.51, 22.3], [-4.57, 4.51, 23.9], [-2.74, 6.8, 24.54], [-2.02, 6.35, 26.62], [-4.49, 5.25, 26.27], [0.05, 4.13, 26.7], [-4.63, 8.71, 7.17], [-2.38, 11.99, 6.81], [-2.45, 11.18, 8.88], [-4.7, 10.93, 8.57], [-2.76, 8.96, 9.41], [-4.79, 9.03, 11.21], [-1.78, 11.26, 11.06], [-2.26, 11.28, 13.28], [-4.51, 11.28, 13.28], [-2.26, 9.02, 13.28], [-4.51, 9.02, 15.54], [-2.26, 11.28, 15.54], [-2.26, 11.28, 17.79], [-4.51, 11.28, 17.79], [-2.26, 9.02, 17.79], [-4.51, 9.02, 20.05], [-2.26, 11.28, 20.05], [-2.26, 11.28, 22.3], [-4.51, 11.28, 22.3], [-2.26, 9.02, 22.3], [-4.45, 8.96, 24.06], [-1.77, 11.2, 24.56], [-6.09, 3.04, 26.64], [-4.11, 11.55, 26.74], [-1.99, 8.96, 26.71], [-4.63, 13.22, 7.17], [-6.89, 7.48, 6.81], [-6.96, 6.67, 8.88], [-0.19, 1.91, 8.57], [-7.27, 4.45, 9.41], [4.23, 9.03, 11.21], [-6.29, 6.75, 11.06], [-6.77, 6.77, 13.28], [0.0, 2.26, 13.28], [-6.77, 4.51, 13.28], [0.0, 0.0, 15.54], [-6.77, 6.77, 15.54], [-6.77, 6.77, 17.79], [0.0, 2.26, 17.79], [-6.77, 4.51, 17.79], [0.0, 0.0, 20.05], [-6.77, 6.77, 20.05], [-6.77, 6.77, 22.3], [0.0, 2.26, 22.3], [-6.77, 4.51, 22.3], [4.2, 8.58, 24.73], [-6.81, 7.46, 24.55], [-6.82, 6.69, 26.63], [-0.38, 1.36, 26.68], [-6.93, 4.77, 25.32], [-0.12, 4.2, 7.17], [2.13, 7.48, 6.81], [2.06, 6.67, 8.88], [-0.19, 6.42, 8.57], [1.76, 4.45, 9.41], [-0.28, 4.52, 11.21], [2.73, 6.75, 11.06], [2.26, 6.77, 13.28], [0.0, 6.77, 13.28], [2.26, 4.51, 13.28], [0.0, 4.51, 15.54], [2.26, 6.77, 15.54], [2.26, 6.77, 17.79], [0.0, 6.77, 17.79], [2.26, 4.51, 17.79], [0.0, 4.51, 20.05], [2.26, 6.77, 20.05], [2.26, 6.77, 22.3], [0.0, 6.77, 22.3], [2.26, 4.51, 22.3], [0.08, 4.43, 23.97], [2.67, 6.24, 24.52], [1.9, 5.85, 26.58], [-0.03, 6.54, 25.41], [-4.87, 8.6, 26.42], [-0.12, 8.71, 7.17], [-2.38, 2.97, 6.81], [-2.45, 2.16, 8.88], [-0.19, 10.93, 8.57], [1.76, 8.96, 9.41], [-0.28, 9.03, 11.21], [-1.78, 2.24, 11.06], [-2.26, 2.26, 13.28], [0.0, 11.28, 13.28], [2.26, 9.02, 13.28], [0.0, 9.02, 15.54], [-2.26, 2.26, 15.54], [-2.26, 2.26, 17.79], [0.0, 11.28, 17.79], [2.26, 9.02, 17.79], [0.0, 9.02, 20.05], [-2.26, 2.26, 20.05], [-2.26, 2.26, 22.3], [0.0, 11.28, 22.3], [2.26, 9.02, 22.3], [-0.31, 8.91, 24.49], [-2.13, 2.96, 24.54], [-2.18, 3.19, 26.7], [0.46, 10.51, 26.28], [2.1, 8.39, 26.37], [-1.35, 2.8, 39.27], [0.78, 3.51, 39.17], [-4.19, 7.49, 38.67], [-6.45, 6.73, 38.55], [0.33, 1.48, 38.04], [-5.59, 8.9, 37.65], [1.15, 3.63, 36.94], [-1.1, 2.88, 36.91], [-6.14, 6.84, 36.33], [-3.91, 7.58, 36.27], [0.64, 1.58, 35.62], [-5.94, 8.79, 35.22], [-1.38, 2.79, 34.62], [0.85, 3.53, 34.47], [-4.22, 7.47, 33.98], [-6.45, 6.74, 33.86], [0.24, 1.44, 33.23], [-5.56, 8.9, 32.82], [1.13, 3.62, 32.19], [-1.07, 2.89, 32.12], [-6.16, 6.82, 31.57], [-3.94, 7.57, 31.46], [0.7, 1.56, 30.81], [-5.98, 8.77, 30.43], [-1.32, 2.8, 29.91], [0.84, 3.5, 29.53], [-4.19, 7.47, 29.2], [-6.41, 6.69, 29.12], [0.16, 1.45, 28.44], [-5.54, 8.86, 28.09], [-4.73, 12.94, 39.27], [-7.11, 4.64, 39.17], [-3.06, 4.11, 38.67], [-5.33, 3.35, 38.55], [-3.05, 11.63, 38.04], [-4.46, 5.52, 37.65], [-6.74, 4.76, 36.94], [-4.48, 13.03, 36.91], [-5.01, 3.46, 36.33], [-2.79, 4.2, 36.27], [-2.75, 11.73, 35.62], [-4.81, 5.4, 35.22], [-4.76, 12.93, 34.62], [-7.05, 4.66, 34.47], [-3.1, 4.09, 33.98], [-5.32, 3.36, 33.86], [-3.15, 11.59, 33.22], [-4.42, 5.52, 32.81], [-6.76, 4.75, 32.22], [-4.46, 13.04, 32.06], [-5.05, 3.46, 31.57], [-2.79, 4.18, 31.45], [-2.74, 11.75, 30.78], [-4.81, 5.39, 30.41], [4.17, 8.45, 29.82], [-7.21, 4.61, 29.39], [-3.13, 3.96, 29.15], [-5.38, 3.39, 29.11], [-3.38, 11.56, 28.43], [-4.32, 5.52, 28.07], [-3.6, 9.56, 39.27], [-1.47, 10.28, 39.17], [2.58, 9.74, 38.67], [0.31, 8.99, 38.55], [-1.92, 8.24, 38.04], [-3.34, 2.13, 37.65], [-1.1, 10.4, 36.94], [-3.35, 9.65, 36.91], [0.63, 9.09, 36.33], [2.85, 9.83, 36.27], [-1.62, 8.35, 35.62], [-3.68, 2.02, 35.22], [-3.63, 9.55, 34.62], [-1.41, 10.3, 34.47], [2.54, 9.73, 33.98], [0.32, 9.0, 33.86], [-2.03, 8.21, 33.23], [-3.31, 2.15, 32.83], [-1.13, 10.39, 32.19], [-3.33, 9.66, 32.06], [0.59, 9.09, 31.59], [2.82, 9.84, 31.48], [-1.63, 8.32, 30.8], [-3.71, 2.05, 30.43], [-3.67, 9.57, 29.82], [-1.51, 10.29, 29.43], [2.45, 9.84, 29.2], [0.27, 8.94, 29.31], [-2.05, 8.26, 28.4], [0.69, 10.86, 28.06], [-2.48, 6.18, 39.27], [-0.34, 6.89, 39.17], [-5.31, 10.87, 38.67], [1.44, 5.61, 38.55], [-0.8, 4.86, 38.04], [2.3, 7.77, 37.65], [0.03, 7.02, 36.94], [-2.23, 6.26, 36.91], [1.75, 5.71, 36.33], [-5.04, 10.96, 36.27], [-0.49, 4.96, 35.62], [1.96, 7.66, 35.22], [-2.51, 6.17, 34.62], [-0.28, 6.91, 34.47], [-5.35, 10.86, 33.98], [1.44, 5.61, 33.86], [-0.89, 4.84, 33.23], [2.34, 7.79, 32.83], [0.0, 7.02, 32.22], [-2.19, 6.27, 32.04], [1.71, 5.7, 31.56], [-5.07, 10.95, 31.48], [-0.46, 5.01, 30.78], [1.93, 7.65, 30.46], [-2.51, 6.09, 29.79], [-0.42, 6.85, 29.3], [-5.48, 10.86, 29.2], [1.39, 5.62, 29.12], [-0.87, 4.72, 28.33], [2.21, 7.95, 28.13]], "largest_force_eV_per_A": 0.052}, "notes_on_the_results": {"warnings": ["The Fermi level has reached r²SCAN's own conduction band, whose carriers hold it back, so the barriers are less sure. The edges are read just behind the relaxed atoms.", "The joined cell has rearranged, moving an atom of F in KHgF₃ by 2.3 Å, and another search could end elsewhere.", "The crystals have begun to react or mix, and the values include that. These atoms have lost at least half of their shortest bonds to their own crystal, and are bonded to the other: 2 F of KHgF₃ (from Hg to Co).", "Alone, the slab of KHgF₃ has rearranged, moving an atom of F by 2.7 Å. Its bare levels are that slab's, and the work is measured against it.", "In the joined cell, through much of the slab of KHgF₃, some distances between neighbours have changed by about 0.5 Å beyond any strain, so it may no longer have the structure that is named.", "Co₂Si relaxed to a volume 6% under that of the measured structure from which it started."]}, "run_times": ["structure search with the learned potential PET-MAD and D3 (245 atoms): 736 s on 16 vCPUs (Intel Xeon).", "r²SCAN+rVV10 potentials and edges of a bulk crystal in our DFT code (5 atoms): 4 s on 16 vCPUs (AMD EPYC).", "HSE06 band edges of a bulk crystal in our DFT code (5 atoms): 11 s on 16 vCPUs (Intel Xeon).", "r²SCAN+rVV10 relaxation of a slab in our DFT code, 7 runs (120 to 245 atoms): 201 to 1,311 s each on 16 vCPUs (AMD EPYC, Intel Xeon).", "r²SCAN+rVV10 single point of a slab in our DFT code, 3 runs (245 atoms): 553 to 913 s each on 60 vCPUs (Intel Xeon).", "r²SCAN+rVV10 single point of a slab in our DFT code, 4 runs (120 to 125 atoms): 177 to 564 s each on 16 vCPUs (AMD EPYC, Intel Xeon)."]}